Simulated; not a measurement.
{"formula": "Zn2GaPN4", "space_group": "I-4", "property": "point defect", "of": {"defect": "N vacancy"}, "method": {"name": "DD-RSH-CAM supercell at one k-point, with the atoms held where r²SCAN left them after a search in PBEsol, and corrected for its size", "program": "VASP 6.6.1, with our DFT code for the band gap and the permittivities, and pydefect 0.10.1 for the correction", "known_error": "Seven anion vacancies' levels were 0.2 eV from measured ones on average."}, "notes": ["Charges from +3 to −3 were calculated, in a supercell of 80 atoms whose images lie 9.6 Å apart. There, at one mean-value k-point, away from Γ, VASP relaxed 18 defect structures with PBEsol, and then, with r²SCAN, the best at each charge that the defect held. A relaxation stops, often at its first step in the second functional, once it is predicted to gain under 4 meV more in the first or 8 meV in the second, and that gain is counted. One that runs out of steps may have up to 50 meV left. The size correction (after Kumagai and Oba) uses a static permittivity of 9.9 to 10.0 by axis.", "The remaining notes are on the crystal's structure and ground state.", "The gap in r²SCAN is typically 20 to 30% too narrow, by our tests."], "caution": "The crystal's structure or ground state is in some doubt; see the notes after the results.", "structure": {"cell": {"a": 4.471, "c": 8.479}, "sites": [["Zn", "2a", 0, 0, 0], ["Zn", "2c", 0, 0.5, 0.25], ["Ga", "2b", 0, 0, 0.5], ["P", "2d", 0, 0.5, 0.75], ["N", "8g", 0.2047, 0.7216, 0.6363]], "relaxed_in": "r²SCAN", "starting_structure": "a calculated one from the Alexandria database"}, "values": {"host_band_gap_eV": 4.46, "stable_charges": [3, 1, 0, -1], "further_charges_may_be_stable": true, "transition_levels": [{"charges": "+3/+1", "above_valence_band_eV": 0.96, "below_conduction_band_eV": 3.5}, {"charges": "+1/0", "above_valence_band_eV": 2.99, "below_conduction_band_eV": 1.47}, {"charges": "0/-1", "above_valence_band_eV": 3.59, "below_conduction_band_eV": 0.87}]}, "ground_state": {"method": "r²SCAN", "program": "our DFT code", "energy_above_hull_meV_per_atom": 12, "magnetic_order": "none"}, "notes_on_the_results": {"notes": ["VASP then ran DD-RSH-CAM on six of the defect's structures and on the perfect cell, with the atoms held. Those are the states that were stable in r²SCAN or might become so, and the hybrid hasn't tested any other charge. The valence-band top is the perfect cell's highest level, moved by r²SCAN's step from its k-point to the true top, and the gap of 4.5 eV is DD-RSH-CAM's by our DFT code. DD-RSH-CAM's share of exact exchange falls from 100% at short range to 20% at long range, which is the inverse of the crystal's electronic permittivity, and is half way between at 0.3 Å.", "As the Fermi level rises through the gap, the defect's charge goes from +3 to +1, then 0, then −1. (+3/+1) lies 0.96 eV above the valence-band top and 3.50 eV below the conduction-band bottom. It takes more than one electron at once, but there the charge +2 lies 0.08 eV higher, so near that a negative U isn't shown. (+1/0) lies 2.99 eV above the valence-band top and 1.47 eV below the conduction-band bottom. (0/−1) lies 3.59 eV above the valence-band top and 0.87 eV below the conduction-band bottom.", "Counting from the valence-band top, the study from r²SCAN's energies, in HSE06's gap of 3.9 eV, has (+3/+1) at 0.55 eV; (+1/0) at 2.46 eV; (0/−1) at 3.09 eV. That puts (+3/+1) 3.33 eV, (+1/0) 1.42 eV and (0/−1) 0.79 eV below HSE06's conduction-band bottom.", "At a charge of +3, its nearest P (at first 1.66 Å away) moves about 0.45 Å outwards, its nearest Ga (at first 1.93 Å away) moves about 0.4 Å outwards, and its nearest Zn (at first 2.02 Å away) moves about 0.3 Å outwards. At a charge of +1, its nearest P (at first 1.66 Å away) moves about 0.05 Å outwards, its nearest Ga (at first 1.93 Å away) moves about 0.05 Å inwards, and its nearest Zn (at first 2.02 Å away) moves about 0.05 Å outwards. At a charge of 0, with one unpaired electron and 32% of the atoms' spin on one P, its nearest P (at first 1.66 Å away) moves about 0.1 Å outwards, its nearest Ga (at first 1.93 Å away) moves about 0.15 Å inwards, and its nearest Zn (at first 2.02 Å away) moves about 0.15 Å inwards. At a charge of −1, its nearest P (at first 1.66 Å away) moves about 0.05 Å outwards, its nearest Ga (at first 1.93 Å away) moves about 0.15 Å inwards, and its nearest Zn (at first 2.02 Å away) moves about 0.3 Å inwards.", "The remaining notes are on the crystal's structure and ground state.", "The crystal lies 12 meV per atom above another structure of this formula, one from our own calculations in space group Pc."]}, "run_times": {"this_property": ["Our DFT code, r²SCAN DFPT permittivity and Born charges with their ground state (8 atoms, 5×5×5 k-mesh, further k-points of its own for the field's response): 16 s on 4 vCPUs (AMD EPYC).", "Our DFT code, RPA@r²SCAN dielectric matrix at one q-point with its ground state (8 atoms, 9 k-points, 761 empty bands, 150 eV screening cutoff): 13 s on 4 vCPUs (AMD EPYC).", "Our DFT code, DD-RSH-CAM single point (8 atoms, 5×5×5 k-mesh): 21 s on 16 vCPUs (AMD EPYC).", "Our DFT code, DD-RSH-CAM's screened stand-in single point with band energies (8 atoms, 5×5×5 k-mesh, bands at 3 k-points): 29 s on 16 vCPUs (AMD EPYC).", "Our DFT code, r²SCAN single point (8 atoms, 5×5×5 k-mesh): 6 s on 4 vCPUs (AMD EPYC).", "Our DFT code, HSE06 single point with band energies (8 atoms, 5×5×5 k-mesh, bands at 3 k-points): 32 s on 16 vCPUs (AMD EPYC).", "Our DFT code, r²SCAN single point with band energies (8 atoms, 245 k-points, bands at 4 k-points): 9 s on 4 vCPUs (AMD EPYC).", "Our DFT code, r²SCAN DFPT Γ-point phonons, permittivity and Born charges with their ground state (8 atoms, 5×5×5 k-mesh, further k-points of its own for the field's response): 9 s on 16 vCPUs (AMD EPYC).", "pydefect, finite-size charge corrections, 26 runs: 2 to 3 s each on 4 vCPUs (AMD EPYC), summing to 65 s.", "Its runs, timed or not, include those on the perfect crystal, and the semilocal search for the defect's structures."]}}